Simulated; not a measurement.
{"series": "AlF* + H* → Al* + HF*, on the clean faces of conductors", "what_changes": "the face", "about": "These values are gathered from the members' own records, and the series may have further members that aren't given here. A pair of members is compared in the methods that have both. The methods disagree on it if two put it in opposite orders, each by more than any stated margin, and it's otherwise too close to tell if one is within that margin. Signs are counted likewise. A percentage is null where the mean size is within the margin. Agreement between methods doesn't show that they're right.", "quantities": [{"quantity": "the reaction's energy, in eV", "methods_and_checks": ["Plane-wave PAW DFT. rev-vdW-DF2 made the structures and vibrations, from starts that learned potentials proposed, and r²SCAN+rVV10, optB88-vdW and RPBE are single points on those structures. optB88-vdW is close kin to rev-vdW-DF2, so their agreement shows little, and RPBE has no dispersion, so it binds large fragments too weakly. A star marks what is adsorbed. Each fragment is alone in its cell on a clean face, where a film that grows is crowded and rough. Energies are electronic, with no zero-point energy unless they say so. Against 9 binding energies of H, O and small molecules on Ru, Rh and Ir, derived from measurements, the mean absolute error was 0.33 eV (29% of the mean size) in rev-vdW-DF2, 0.49 (43%) in r²SCAN+rVV10, 0.33 (29%) in optB88-vdW and 0.29 (25%) in RPBE. In rev-vdW-DF2, all of them were too strong. RPBE's error is mostly that of NH₃ and two alkanes, which it binds too weakly or not at all. In rev-vdW-DF2, 7 differences between them of over 0.2 eV (0.61 on average) were 25% off, and 100% had the right sign. So rev-vdW-DF2 missed our pass mark (0.2 eV and 25%, with differences under 50% off and 85% right in sign). Trends between faces are barely tested. No measured case had a halogen, a precursor or a large ligand, or was on Mo or a compound. In all 26 whole reactions that were checked against tabulated enthalpies (of metal halides, carbonyls and RuO₄), all four methods put the way from the gaseous precursor to the film too far uphill, by a mean 1.6 to 1.9 eV a molecule (47% to 57% of the mean size). Their spread doesn't show this error, and how it's shared among the steps is unknown."], "members": [{"member": "Al₃Ta(110)", "rev-vdW-DF2": 1.1, "r²SCAN+rVV10": 1.17, "optB88-vdW": 1.2, "RPBE": 1.05}, {"member": "Al₃Ti(110)", "rev-vdW-DF2": 1.72, "r²SCAN+rVV10": 1.86, "optB88-vdW": 1.79, "RPBE": 1.47}, {"member": "CoAl(110)", "rev-vdW-DF2": 2.71, "r²SCAN+rVV10": 2.98, "optB88-vdW": 2.72, "RPBE": 2.64}, {"member": "D0₂₃-ZrAl₃(110)", "rev-vdW-DF2": 1.6, "r²SCAN+rVV10": 1.76, "optB88-vdW": 1.69, "RPBE": 1.55}, {"member": "Ir(111)", "r²SCAN+rVV10": 2.66, "optB88-vdW": 2.47, "RPBE": 2.39}, {"member": "IrAl(110)", "rev-vdW-DF2": 2.59, "r²SCAN+rVV10": 2.84, "optB88-vdW": 2.62, "RPBE": 2.68}, {"member": "Mo(110)", "rev-vdW-DF2": 2.34, "r²SCAN+rVV10": 2.5, "optB88-vdW": 2.39, "RPBE": 2.41}, {"member": "Mo(111)", "rev-vdW-DF2": 1.69, "r²SCAN+rVV10": 1.81, "optB88-vdW": 1.78, "RPBE": 1.6}, {"member": "Mo(321)", "rev-vdW-DF2": 1.93, "r²SCAN+rVV10": 2.06, "optB88-vdW": 2.02, "RPBE": 2.02}, {"member": "NiAl(110)", "rev-vdW-DF2": 2.37, "r²SCAN+rVV10": 2.72, "optB88-vdW": 2.38, "RPBE": 2.36}, {"member": "Ni₂Al₃(10-11)", "rev-vdW-DF2": 1.93, "r²SCAN+rVV10": 1.99, "optB88-vdW": 2.07, "RPBE": 2.03}, {"member": "Pt(111)", "rev-vdW-DF2": 2.33, "r²SCAN+rVV10": 2.6, "optB88-vdW": 2.33, "RPBE": 2.28}, {"member": "Rh(100)", "rev-vdW-DF2": 2.1, "r²SCAN+rVV10": 2.27, "optB88-vdW": 2.13, "RPBE": 2.07}, {"member": "Rh(111)", "rev-vdW-DF2": 2.34, "r²SCAN+rVV10": 2.56, "optB88-vdW": 2.35, "RPBE": 2.29}, {"member": "Rh(211)", "rev-vdW-DF2": 1.87, "r²SCAN+rVV10": 2.04, "optB88-vdW": 1.91, "RPBE": 1.88}, {"member": "RhAl(110)", "rev-vdW-DF2": 2.49, "r²SCAN+rVV10": 2.75, "optB88-vdW": 2.5, "RPBE": 2.44}, {"member": "Ru(0001)", "rev-vdW-DF2": 2.43, "r²SCAN+rVV10": 2.57, "optB88-vdW": 2.44, "RPBE": 2.49}, {"member": "RuAl(100)", "rev-vdW-DF2": 1.95, "r²SCAN+rVV10": 1.92, "optB88-vdW": 2.11, "RPBE": 1.74}, {"member": "RuAl(110)", "rev-vdW-DF2": 2.31, "r²SCAN+rVV10": 2.53, "optB88-vdW": 2.33, "RPBE": 2.33}, {"member": "W(110)", "rev-vdW-DF2": 2.41, "r²SCAN+rVV10": 2.6, "optB88-vdW": 2.45, "RPBE": 2.5}, {"member": "γ-TiAl(110)", "rev-vdW-DF2": 2.59, "r²SCAN+rVV10": 2.83, "optB88-vdW": 2.65, "RPBE": 2.39}]}, {"quantity": "the barrier, as the rise from the reactants to the highest of them, the top and the products, in eV"}]}